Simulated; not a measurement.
{"formula": "Mo2Te3Se", "space_group": "P3m1", "property": "large polarons", "method": {"name": "r²SCAN+rVV10, by Fröhlich's model and Feynman's solution of it, from the band masses, the Born charges and the vibrations at Γ, with the response to a field in r²SCAN", "program": "dft", "known_error": "In our tests on six simple semiconductors and halides, the electrons' coupling lay within 20% of the value that follows from measurements in five (listed by Devreese, arXiv:cond-mat/0004497) and was half of it in CuCl (whose measured phonon we took from memory), and holes, edges of d or f bands and compounds of Pb, Bi or Po weren't tested."}, "notes": ["Spin–orbit coupling is left out. Where an edge is made of the levels of Te or Se, other than s levels, it can change that carrier's mass severalfold, and the other values change with the mass.", "Masses are in electron masses, at the polar phonons' energy from each band edge, and α is the Fröhlich coupling. The model leaves out short-range forces, which can trap a carrier whatever its α.", "The remaining notes are on the crystal's structure and ground state.", "Without spin–orbit coupling, a narrow gap in r²SCAN+rVV10 of a compound of Sb, Te, Hg or Tl can be too wide as well as too narrow."], "caution": "Some of these results are doubtful; see the notes after them.", "structure": {"cell": {"a": 3.481, "c": 13.903}, "sites": [["Mo", "1a", 0, 0, 0], ["Mo", "1b", "1/3", "2/3", 0.4844], ["Te", "1a", 0, 0, 0.3535], ["Te", "1a", 0, 0, 0.6149], ["Te", "1b", "1/3", "2/3", 0.8683], ["Se", "1b", "1/3", "2/3", 0.114]], "relaxed_in": "r²SCAN+rVV10", "starting_structure": "a calculated one from the Materials Project"}, "values": {"electron_frohlich_coupling": null, "electron_polaron_binding_meV": null, "electron_polaron_mass_m_e": null, "hole_frohlich_coupling": 0.112, "hole_polaron_binding_meV": 3.4, "hole_polaron_mass_m_e": 1.7, "mean_longitudinal_polar_phonon_meV": 30}, "ground_state": {"method": "r²SCAN+rVV10", "program": "dft", "energy_above_hull_meV_per_atom": 21, "magnetic_order": "none"}, "notes_on_the_results": {"notes": ["ε∞ is 15.11 and ε₀ is 16.1, and 1/ε∞ − 1/ε₀, as a mean over directions, is 0.00388. The longitudinal polar modes that screen most lie between 25 and 36 meV.", "Electrons, at K: by our interpolation, one of their bands is flat, or curves the other way, in some direction, so no mass is given, and the model isn't applied.", "Holes, at Γ: the conductivity mass is 1.6, and α uses ⟨√m⟩² = 1.9. Summed over the polar modes, α is 0.11, and with a mean phonon of 30 meV the length √(ħ/2mω) is 8.2 Å. The polaron is bound by 3.4 meV, and its mass is 1.7. With the band's anisotropy, the coupling adds to the polaron's mass, to first order, as α = 0.14 would in a round band. By direction and band, the masses run from about 1.1 to 12 or more, so one mass stands for them only roughly.", "Each band within 0.12 eV of an edge is calculated out to 0.4 Å⁻¹ from it, and interpolated smoothly between the calculated directions. The conductivity mass is from the carriers' mean squared speed in those bands, by Boltzmann's weights. Their kT is set to two fifths of the phonons' energy, so that a parabolic band's current would be carried at that energy.", "For the coupling and the range of masses, a band is taken as a parabola in each direction, which understates α and the polaron's mass where it flattens further out. Where it doesn't reach the phonons' energy, the parabola is fitted where it comes nearest to that, and is rough. In the coupling, a split-off band counts by its Boltzmann factor at 300 K, or is left out if it's over 0.04 eV away and flat in some direction. A polaron's mass is the conductivity mass times the factor that Feynman's whole solution gives for the ellipsoid that best fits its band.", "With so narrow a calculated gap, ε∞ and a light band's mass can be far off, and the polarons' values with them.", "The remaining notes are on the crystal's structure and ground state.", "Learned potentials relaxed some other structures of this formula and put them higher, and DFT didn't calculate them, so one may still be lower."]}, "run_times": {"this_property": ["r²SCAN+rVV10 finite-difference Γ-point phonons with their ground state (6 atoms, 225 k-points): 35 s on 16 vCPUs (AMD EPYC).", "r²SCAN DFPT permittivity and Born charges with their ground state (6 atoms, 225 k-points, further k-points of its own for the field's response): 53 s on 4 vCPUs (Intel Xeon 6975P-C).", "r²SCAN+rVV10 single point with band energies, 5 runs (6 atoms, 225 k-points): from 13 s (bands at 11 k-points) to 35 s (bands at 70 k-points) on 4 vCPUs (Intel Xeon), summing to 1.8 min.", "r²SCAN+rVV10 single point with band energies (6 atoms, 225 k-points, bands at 338 k-points): 2.6 min on 4 vCPUs (Intel Xeon).", "Together these used 31 vCPU-minutes."]}}